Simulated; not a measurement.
{"formula": "LaCuS2", "space_group": "P2_1/c", "property": "effective masses", "method": {"name": "r²SCAN without spin–orbit coupling or phonons, as the bare bands' conductivity masses, averaged over each edge's carriers at 300 K", "program": "The DFT code and BoltzTraP2 26.3.1", "known_error": "In our tests against HSE06 with spin–orbit coupling, r²SCAN's mean masses were 8% off for the electrons of 12 semiconductors and 13% off for the holes of nine, which were mostly too light."}, "notes": ["A carrier's mass is the harmonic mean over directions.", "The distance to the next band is the least at one k-point, among the states within 0.1 eV of the edge.", "The remaining notes are on the crystal's structure and ground state.", "r²SCAN puts Cu's and Ag's filled d levels too high, so such a compound's gap is typically 0.6 to 1.1 eV too narrow, and can close."], "values": {"electron_mass_mₑ": 0.71, "electron_masses_by_direction_mₑ": {"along b": 0.5, "at 26° from the normal to the ab plane": 0.6, "at 26° from a": 1.8}, "electron_density_of_states_mass_mₑ": 0.74, "effective_density_of_conduction_states_at_300_K_per_cm3": 1.6e+19, "conduction_bottom_at": "Γ", "distance_to_the_next_conduction_band_eV": 0.56, "hole_mass_mₑ": 0.65, "hole_masses_by_direction_mₑ": {"at 30° from the normal to the ab plane": 0.31, "at 30° from a": 1.1, "along b": 2.1}, "hole_density_of_states_mass_mₑ": 0.84, "effective_density_of_valence_states_at_300_K_per_cm3": 1.9e+19, "valence_top_at": "Γ", "distance_to_the_next_valence_band_eV": 0.09}, "structure": {"cell": {"a": 6.617, "b": 7.311, "c": 6.929, "beta": 98.06}, "sites": [["La", "4e", 0.1899, 0.0534, 0.3011], ["Cu", "4e", 0.4257, 0.6609, 0.4498], ["S", "4e", 0.0921, 0.726, 0.4984], ["S", "4e", 0.4155, 0.1173, 0.7249]], "relaxed_in": "r²SCAN", "starting_structure": "a measured one from the Crystallography Open Database"}, "ground_state": {"method": "r²SCAN", "program": "dft", "energy_above_hull_meV_per_atom": 0, "magnetic_order": "none"}, "run_times": {"this_property": ["r²SCAN single point with band energies, 6 runs (16 atoms, 36 k-points): from 19 s (bands at 53 k-points) to 39 s (bands at 320 k-points) on 16 vCPUs (AMD EPYC), summing to 2.8 min.", "BoltzTraP2, band interpolation and Boltzmann transport (16 atoms, 4 bands, 642 irreducible k-points): 28 s on 4 vCPUs (AMD EPYC).", "Together these used 47 vCPU-minutes."]}}